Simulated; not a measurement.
{"title": "Selective deposition: Zr(NMe₂)₄ [tetrakis(dimethylamido)zirconium] on a layer of the inhibitor SiMe₃(NMe₂) [(dimethylamino)trimethylsilane] on amorphous SiO₂ with 4.1 OH per nm²", "layer": {"each_molecule_binds_by": "SiMe₃(NMe₂) + H* → SiC₃H₉* + C₂H₇N", "molecules_in_the_full_cell": 4, "molecules_per_nm2": 2.8, "note": "The layer is taken as given here, whether or not it would form and last at a process's temperature."}, "notation": "A star marks what is bound to the surface, and an inhibitor's group is written as its formula in square brackets.", "series": [{"series": "Selective deposition: Zr(NMe₂)₄ [tetrakis(dimethylamido)zirconium] on a layer of SiMe₃(NMe₂) [(dimethylamino)trimethylsilane] on each surface", "what_changes": "the surface"}, {"series": "Selective deposition: each precursor on a layer of SiMe₃(NMe₂) [(dimethylamino)trimethylsilane] on amorphous SiO₂ with 4.1 OH per nm²", "what_changes": "the precursor"}, {"series": "Selective deposition: Zr(NMe₂)₄ [tetrakis(dimethylamido)zirconium] on a layer of each inhibitor on amorphous SiO₂ with 4.1 OH per nm²", "what_changes": "the inhibitor"}], "method": {"slab": "The slab was cut from a glass that the learned potential PET-MAD-S 1.6 quenched from the melt, and that r²SCAN+rVV10 relaxed to zero stress. Its lower part is held, and the cut bonds there are capped with H or OH. That potential chose which silanols to condense, and annealed the top, and r²SCAN+rVV10 then chose among several forms. Learned potentials proposed the layer's packing. For this record DFT relaxed all but the 34 held atoms of the slab's 149 (Si₃₃C₁₂H₄₄O₆₀), in a periodic cell of 12.05 by 12.04 Å at 91° (1.45 nm²) that is 32.5 Å high. Those atoms and that height are the full layer's.", "dft": "Plane-wave PAW DFT, with a cutoff of 540 eV (around which the plane waves fade out), the Γ point alone, Gaussian smearing of 0.01 eV and a dipole correction. Each gas is one molecule in a box, at the same cutoff. Structures were converged on r²SCAN+rVV10's own forces, to 0.05 eV/Å, or at worst 0.1, unless a doubt says otherwise, by our optimiser, in which a learned potential only chooses the next point. Each energy is then a single point with a search for lower electronic states, magnetic ones included. The values in HSE06-D3(BJ), optB88-vdW, rev-vdW-DF2 and ωB97M-V are such single points on r²SCAN+rVV10's structures, and not those methods' own minima or saddles.", "search": "The structures were proposed by the potential PET-MAD (PET-MAD-S 1.6, learned from r²SCAN without spin), with D3(BJ) added. For binding, the whole precursor was dropped on the layer from up to 30 starts, and the lowest were briefly annealed with the layer. A reaction's own start counts as bound too, unless the potential's way in to it has a hump that would hinder it. A lower start behind such a hump is noted, or listed as a reaction if it binds by over 1.8 eV. Each search's energies count from the lowest, in DFT, of a few forms of the layer alone, among them any lower one that it had itself made. These reactions were searched, unless a note says otherwise: the sort that is fastest on the clean face and up to two others, at the roomiest places that the layer leaves, and the likeliest of a few sorts of attack on the inhibitor. For each, the precursor was lowered into the layer from up to 30 starts, held with its bonds half made, and annealed. The lowest structures were climbed to saddles, or scanned along those bonds. Where the top was low, the precursor was also drawn back out by stages, to look for a higher point on its way in. DFT then converged the best path's top and its products, but didn't follow the path between them. A saddle has a negative curvature in DFT along the reacting bonds, and may have soft unstable motions besides. Where none was reached, the top is a structure that springs held, without the springs' energy, which can lie above or below the true saddle. Where the way in has a top too, the values are for the one whose free energy at 500 K is estimated to be higher, and each rate takes whichever is higher by its own method and temperature. A second learned potential also annealed some of the best structures, and its structure is used where DFT found that clearly lower. A lower pose or path, or another reaction altogether, may exist.", "states": "All of these are r²SCAN+rVV10's, unless a key names another method. An atom's number is its place in the cell, and a bonded neighbour is any atom within about 1.3 times the sum of the covalent radii, which at a saddle can be a mere contact. Energies count from the surface before the step, with any arriving gas far away. A slab's gap and edges are those of the whole thin slab at its k-points, surface states and underside included, so they aren't the material's own. The dipole is the whole cell's, and is positive where its positive end is on top. The room above a site is the mean distance to the inhibitors' nearest heavy atom from points 1.5, 3 and 4.5 Å above it, each counted up to 6 Å. Positions are those of the precursor and the atoms that hold it, with the vacuum along +z.", "rates": "Rates are by transition-state theory, from each named method's energies on r²SCAN+rVV10's structures, with a value for each temperature. The spread is the range of the methods' logarithms. rev-vdW-DF2 and optB88-vdW are close kin, so their agreement shows little. Gases are ideal, with their translation, rigid rotation, symmetry number and spin. Calculated vibrations are r²SCAN+rVV10's harmonic ones, of the whole molecule and of the surface's light atoms that it engages. A small imaginary one counts as real, and any under 50 cm⁻¹ is raised to that. Estimated vibrations come from a rule of ours, which turns a gas's rigid motions into soft vibrations and is fitted to calculated ones, so their prefactors are only typical ones. On 919 calculated states, most of them outside that fit, it misses the free energy's thermal part by 12% on average (about 13-fold in a rate at 280 °C), and by far more with bulky ligands, so it's shifted to match a like calculated state where there is one. For a bulky precursor that is bonded or reacting on an insulator's layer, that shift instead comes from fits of ours to how tightly its structure is held, made on about 4,000 calculated states. With each face left out in turn, they miss those states' thermal part by 5% on average (about threefold in a rate at 250 °C). They're less sure in the most crowded states, and at a top that is no saddle. Every site is taken to cover 0.2 nm², to match the calculated one, to ignore its neighbours and to trap each molecule that strikes it while it's empty. Desorption follows from that by detailed balance. “At once” marks a constant over kT/h, about 10¹³ s⁻¹, where this theory fails and no spread is given. A reaction's rate is how fast an unreacted site is converted for good, if that were its only reaction. A product can fall back until its by-product leaves, or until a further step uses it up, which is assumed to take a second. Only the time that a site spends unreacted is counted, so a rate can exceed that step's. The rate includes the wait for a molecule, so it can't exceed the collisions, and methods that all reach that limit may still differ on the barrier. Tunnelling, other conformers and a weakly bound molecule's free gliding are left out, so the spread isn't the whole error. These are single steps on an ideal face, and not rates of growth."}, "known_errors": ["This method's transition states missed our check against measurements: r²SCAN+rVV10 put 18 of 19, mostly of small molecules on silicon and metals, lower against the gas than experiments do, and was off by 0.38 eV on average (76% of their mean size, or 3.7 decades in a rate at 250 °C), and rev-vdW-DF2 by 0.30 eV (59%). A second check judged r²SCAN+rVV10's mean errors by pass marks that we fixed beforehand. Its measurements are mostly of small molecules, and its desorptions mostly of weakly bound ones, near 200 K. The 55 free-energy barriers to desorption from metals were 22% off, mostly too high, which passes, but is no better than guessing one value for all (rev-vdW-DF2 was 30% off, mostly too low, and misses). Without Au and Ag r²SCAN+rVV10's error is 32%, which would miss. The 31 on bare oxides and graphite were 18% off, which passes (rev-vdW-DF2 was 29% off, and misses). The 20 prefactors of desorption were 1.5 decades off, mostly too high, which only just passes, but is no better than guessing one value for all. The 16 free-energy barriers to a first reaction on metals were 26% off, mostly too low, which misses (rev-vdW-DF2 was 26% off, mostly too low, and misses). The 14 free-energy barriers to a layer's decomposition on metals were 51% off, mostly too high, which misses, and is no better than guessing one value for all (rev-vdW-DF2 was 50% off, and misses). The worst was four times too high, in a perfect layer that left its fragments no free site, and 3 more layers gave no value. The 10 chances that a precursor reacts at a collision were 4.2 decades off, too high in 8, which misses, and is no better than guessing one value for all (rev-vdW-DF2 was 4.0 decades off, too high in 8, and misses). About half of those references are our estimates from the dose that saturates a face, whereas the calculation is for its best site. The 12 chances that H₂ or CH₄ reacts at a collision with a metal were 1.6 decades off, too high in 12, which passes (rev-vdW-DF2 was 1.0 decades off, too high in 10, and passes). The 43 full layers' densities were 27% off, which misses. On metals the outcome was right for 42 of 43 molecules that react on heating, and 18 of 27 that leave whole, which misses. Another 5 of its slowest cases hadn't ended. No rate was checked for a precursor of Mo, Ru or Hf, on a native oxide, or for any precursor on a layer.", "The layer is one packing in a small periodic cell, on an ideal slab, and a missing molecule repeats in every cell. A real layer has a range of gaps, and boundaries and dirt, and can spread aside to make room. A co-reactant can also change it, as by hydrolysing a silane's remaining ligands. So these numbers don't say whether a real film grows. No barrier in a layer has been checked against a measurement.", "Forty cases on layers were searched again, from another seed and with twice the effort. In r²SCAN+rVV10, 76 bound states moved by 0.06 eV on average (5% of the binding), and three were lower by 0.2 to 0.9 eV. 126 reactions' tops moved by 0.15 eV (13% of their mean distance from the gas's level): 12 were lower by 0.2 to 1.3 eV, and 14 higher by 0.2 to 1.0. So the fastest rate at 250 °C moved over a hundredfold on 17 of 75 faces. Both searches share their potentials and their rules for sites, and can miss the same path.", "Outside the rates, energies are electronic ones, extrapolated to no smearing, with no zero-point, thermal or entropy terms and no spin–orbit coupling. They hold for this slab and coverage, and the slab's size wasn't varied for this case.", "These are calculated steps on ideal slabs, and no forecast of whether or where a film grows, even where the methods agree. A rule that we built on such steps called 22 of 50 published cases of selective deposition rightly (44%), where always saying “no selectivity” gets 25.", "The SiO₂ slab isn't in its lowest form. The values here count from the slab as it was prepared, unless they say otherwise."], "doubts": ["This is one patch of 1.5 nm² of one glass, whose sites differ from each other and from other patches'. It has strained small rings, and hollows about 5 Å deep."], "on_the_full_layer": {"the_layer_alone": {"room_above_the_roomiest_site_Å": 3.2, "gap_eV": {"r²SCAN+rVV10": 5.7, "HSE06-D3(BJ)": 6.59}, "band_edges_from_the_vacuum_eV": {"r²SCAN+rVV10": {"highest_filled": -6.93, "lowest_empty": -1.22}, "HSE06-D3(BJ)": {"highest_filled": -7.57, "lowest_empty": -0.97}}, "dipole_e_Å": 0.06}, "binding": {"value": {"quantity": "adsorption energy of the whole precursor, which is negative where it binds", "eV": {"r²SCAN+rVV10": -0.74, "HSE06-D3(BJ)": -0.77, "optB88-vdW": -1.01, "rev-vdW-DF2": -0.61, "ωB97M-V": -0.88}, "agreement": "The slab's 5 methods with dispersion agree on the sign, and span 0.40 eV, or 54% of r²SCAN+rVV10's value."}, "held_by": "no bond or hydrogen bond, going by distances", "shortest_distances_Å": {"its H to an inhibitor's H": 2.18}, "height_of_its_Zr_above_the_undisturbed_layer's_highest_heavy_atom_Å": 1.8, "bader_charge_of_the_bound_molecule_e": 0.02}, "reactions": [{"sort": "exchange of its NMe₂ with the face's O–H", "equation": "O–H* + Zr(NMe₂)₄ → O–Zr(NMe₂)₃* + HNMe₂"}, {"sort": "an attack across the Si–O bond that anchors the inhibitor", "equation": "O–[C₃H₉Si]* + Zr(NMe₂)₄ → O–Zr(NMe₂)₃* + [C₃H₉Si]NMe₂"}], "rates": {"celsius": [150, 250, 350], "gas_pressure_Pa": 10, "log10_collisions_with_a_site_per_second": [4.2, 4.1, 4.1], "the_whole_molecule": {"vibrations": "estimated", "entropy_of_adsorption_J_per_mol_K_at_250_C_and_1_bar": -212, "desorption": {"log10_prefactor_per_second_at_250_C": 19.0, "arrhenius_activation_energy_eV_at_250_C": {"r²SCAN+rVV10": 0.63, "optB88-vdW": 0.89, "HSE06-D3(BJ)": 0.66, "ωB97M-V": 0.77}, "log10_rate_constant_per_second": {"r²SCAN+rVV10": [11.5, 12.9, "at once"], "rev-vdW-DF2": ["at once", "at once", "at once"], "optB88-vdW": [8.3, 10.4, 11.7], "HSE06-D3(BJ)": [11.2, 12.7, "at once"], "ωB97M-V": [9.8, 11.6, 12.7]}}, "log10_share_of_sites_taken_if_it_did_not_react": {"r²SCAN+rVV10": [-7.3, -8.8, -9.8], "rev-vdW-DF2": [-8.9, -10.1, -10.9], "optB88-vdW": [-4.1, -6.2, -7.6], "HSE06-D3(BJ)": [-7.0, -8.5, -9.6], "ωB97M-V": [-5.6, -7.4, -8.6], "spread": [4.8, 3.9, 3.3]}}, "reactions": [{"equation": "O–H* + Zr(NMe₂)₄ → O–Zr(NMe₂)₃* + HNMe₂"}, {"equation": "O–[C₃H₉Si]* + Zr(NMe₂)₄ → O–Zr(NMe₂)₃* + [C₃H₉Si]NMe₂, where the inhibitor's group is in square brackets", "vibrations": "estimated", "over_its_transition_state_from_the_bound_molecule": {"log10_prefactor_per_second_at_250_C": 8.9, "log10_rate_constant_per_second": {"r²SCAN+rVV10": [-17.6, -12.6, -9.1], "rev-vdW-DF2": [-18.6, -13.3, -9.8], "optB88-vdW": [-17.8, -12.7, -9.2], "HSE06-D3(BJ)": [-20.0, -14.5, -10.7], "ωB97M-V": [-17.2, -12.3, -8.8], "spread": [2.8, 2.2, 1.9]}}, "log10_rate_per_site_per_second_if_it_were_the_only_reaction": {"r²SCAN+rVV10": [-24.9, -21.3, -18.9], "rev-vdW-DF2": [-27.5, -23.4, -20.6], "optB88-vdW": [-21.9, -18.9, -16.9], "HSE06-D3(BJ)": [-27.0, -23.0, -20.3], "ωB97M-V": [-22.8, -19.7, -17.5], "spread": [5.6, 4.5, 3.7]}}]}}, "on_the_layer_with_one_molecule_missing": {"the_layer_alone": {"room_above_the_roomiest_site_Å": 4.3, "gap_eV": {"r²SCAN+rVV10": 5.64, "HSE06-D3(BJ)": 6.53}, "band_edges_from_the_vacuum_eV": {"r²SCAN+rVV10": {"highest_filled": -7.07, "lowest_empty": -1.43}, "HSE06-D3(BJ)": {"highest_filled": -7.71, "lowest_empty": -1.18}}, "dipole_e_Å": -0.1}, "binding": {"value": {"quantity": "adsorption energy of the whole precursor, which is negative where it binds", "eV": {"r²SCAN+rVV10": -0.77, "HSE06-D3(BJ)": -0.84, "optB88-vdW": -1.04, "rev-vdW-DF2": -0.69, "ωB97M-V": -0.85}, "agreement": "The slab's 5 methods with dispersion agree on the sign, and span 0.35 eV, or 45% of r²SCAN+rVV10's value."}, "held_by": "no bond or hydrogen bond, going by distances", "shortest_distances_Å": {"its H to the face's Si": 2.93}, "height_of_its_Zr_above_the_undisturbed_layer's_highest_heavy_atom_Å": 1.9, "bader_charge_of_the_bound_molecule_e": 0.02}, "reactions": [{"sort": "exchange of its NMe₂ with the face's O–H", "equation": "O–H* + Zr(NMe₂)₄ → O–Zr(NMe₂)₃* + HNMe₂"}, {"sort": "an attack across the Si–O bond that anchors the inhibitor", "equation": "O–[C₃H₉Si]* + Zr(NMe₂)₄ → O–Zr(NMe₂)₃* + [C₃H₉Si]NMe₂"}], "rates": {"celsius": [150, 250, 350], "gas_pressure_Pa": 10, "log10_collisions_with_a_site_per_second": [4.2, 4.1, 4.1], "the_whole_molecule": {"vibrations": "estimated", "entropy_of_adsorption_J_per_mol_K_at_250_C_and_1_bar": -212, "desorption": {"log10_prefactor_per_second_at_250_C": 19.0, "arrhenius_activation_energy_eV_at_250_C": {"r²SCAN+rVV10": 0.66, "optB88-vdW": 0.93, "HSE06-D3(BJ)": 0.73, "ωB97M-V": 0.73}, "log10_rate_constant_per_second": {"r²SCAN+rVV10": [11.1, 12.6, "at once"], "rev-vdW-DF2": [12.1, "at once", "at once"], "optB88-vdW": [7.9, 10.0, 11.4], "HSE06-D3(BJ)": [10.2, 11.9, 13.1], "ωB97M-V": [10.2, 11.9, 13.0], "spread": [4.2, null, null]}}, "log10_share_of_sites_taken_if_it_did_not_react": {"r²SCAN+rVV10": [-6.9, -8.5, -9.5], "rev-vdW-DF2": [-7.9, -9.3, -10.2], "optB88-vdW": [-3.7, -5.9, -7.3], "HSE06-D3(BJ)": [-6.1, -7.8, -8.9], "ωB97M-V": [-6.0, -7.8, -8.9], "spread": [4.2, 3.4, 2.9]}}, "reactions": [{"equation": "O–H* + Zr(NMe₂)₄ → O–Zr(NMe₂)₃* + HNMe₂"}, {"equation": "O–[C₃H₉Si]* + Zr(NMe₂)₄ → O–Zr(NMe₂)₃* + [C₃H₉Si]NMe₂, where the inhibitor's group is in square brackets", "vibrations": "estimated", "over_its_transition_state_from_the_bound_molecule": {"log10_prefactor_per_second_at_250_C": 9.5, "log10_rate_constant_per_second": {"r²SCAN+rVV10": [-16.5, -11.6, -8.2], "rev-vdW-DF2": [-19.3, -13.8, -10.0], "optB88-vdW": [-18.3, -13.0, -9.4], "HSE06-D3(BJ)": [-19.6, -14.1, -10.3], "ωB97M-V": [-15.7, -10.9, -7.6], "spread": [3.9, 3.2, 2.7]}}, "log10_rate_per_site_per_second_if_it_were_the_only_reaction": {"r²SCAN+rVV10": [-23.5, -20.1, -17.7], "rev-vdW-DF2": [-27.2, -23.1, -20.2], "optB88-vdW": [-22.0, -18.9, -16.7], "HSE06-D3(BJ)": [-25.7, -21.9, -19.2], "ωB97M-V": [-21.7, -18.6, -16.5], "spread": [5.5, 4.5, 3.7]}}]}}, "run_times": ["annealing of the layer with the learned potential PET-MAD and D3(BJ), 2 runs (137 to 149 atoms): 374 to 556 s each on 16 vCPUs (AMD EPYC).", "search for the precursor's poses on the layer with the learned potential PET-MAD and D3(BJ), 2 runs (174 to 186 atoms): 1,000 to 1,140 s each on 16 vCPUs (AMD EPYC).", "search for the precursor's reaction in the layer with the learned potential PET-MAD and D3(BJ), 4 runs (174 to 186 atoms): 3,600 to 5,166 s each on 16 vCPUs (AMD EPYC).", "r²SCAN+rVV10 relaxation of a molecule in the DFT code, with the learned potential PET-MAD choosing the steps (37 atoms): 100 s on 16 vCPUs (Intel Xeon).", "r²SCAN+rVV10 single point of a molecule in the DFT code, with a search for lower electronic states (37 atoms): 50 s on 16 vCPUs (AMD EPYC).", "r²SCAN+rVV10 relaxation, with the learned potential PET-MAD choosing the steps, 24 runs (137 to 186 atoms): 31 to 326 s each on 16 vCPUs (AMD EPYC, Intel Xeon).", "anneals by molecular dynamics, and relaxations with a learned potential, and not DFT, 6 runs (174 to 186 atoms): 195 to 271 s each on one shared H100.", "r²SCAN+rVV10 single point, with a search for lower electronic states, 16 runs (137 to 186 atoms): 86 to 315 s each on 16 vCPUs (AMD EPYC, Intel Xeon).", "r²SCAN+rVV10 search for a saddle in the DFT code, with the learned potential PET-MAD choosing the steps, 5 runs (174 to 186 atoms): 116 to 1,206 s each on 16 vCPUs (AMD EPYC, Intel Xeon).", "r²SCAN+rVV10 relaxation of a molecule in the DFT code, with the learned potential PET-MAD choosing the steps, 3 runs (10 to 22 atoms): 20 to 365 s each on 8 vCPUs (AMD EPYC, Intel Xeon).", "r²SCAN+rVV10 single point of a molecule in the DFT code, with a search for lower electronic states, 3 runs (10 to 22 atoms): 21 to 278 s each on 8 vCPUs (AMD EPYC, Intel Xeon).", "rev-vdW-DF2 single point, with a search for lower electronic states, 2 runs (137 to 149 atoms): 55 to 58 s each on 16 vCPUs (AMD EPYC).", "optB88-vdW single point, with a search for lower electronic states, 2 runs (137 to 149 atoms): 54 to 60 s each on 16 vCPUs (AMD EPYC, Intel Xeon).", "HSE06-D3(BJ) single point, with a search for lower electronic states (149 atoms): 21 s on one H200.", "ωB97M-V single point, with a search for lower electronic states (149 atoms): 29 s on one H200.", "rev-vdW-DF2 single point of a molecule in the DFT code, with a search for lower electronic states (37 atoms): 90 s on 16 vCPUs (Intel Xeon).", "optB88-vdW single point of a molecule in the DFT code, with a search for lower electronic states (37 atoms): 89 s on 16 vCPUs (Intel Xeon).", "HSE06-D3(BJ) single point of a molecule in the DFT code, with a search for lower electronic states, 3 runs (22 to 37 atoms): 58 to 86 s each on 16 vCPUs (AMD EPYC, Intel Xeon).", "ωB97M-V single point of a molecule in the DFT code, with a search for lower electronic states, 3 runs (22 to 37 atoms): 143 to 447 s each on 16 vCPUs (Intel Xeon).", "rev-vdW-DF2 single point of a molecule in the DFT code, with a search for lower electronic states, 3 runs (10 to 22 atoms): 14 to 137 s each on 8 vCPUs (AMD EPYC, Intel Xeon).", "optB88-vdW single point of a molecule in the DFT code, with a search for lower electronic states, 3 runs (10 to 22 atoms): 15 to 143 s each on 8 vCPUs (AMD EPYC, Intel Xeon).", "HSE06-D3(BJ) single point of a molecule in the DFT code, with a search for lower electronic states (10 atoms): 18 s on 8 vCPUs (AMD EPYC).", "ωB97M-V single point of a molecule in the DFT code, with a search for lower electronic states (10 atoms): 42 s on 8 vCPUs (AMD EPYC).", "rev-vdW-DF2 single points on 7 structures in the DFT code, with a search for lower electronic states, 2 runs (174 to 186 atoms): 418 to 537 s each on 16 vCPUs (AMD EPYC, Intel Xeon).", "optB88-vdW single points on 7 structures in the DFT code, with a search for lower electronic states, 2 runs (174 to 186 atoms): 548 to 1,602 s each on 16 vCPUs (Intel Xeon).", "HSE06-D3(BJ) single points on 7 structures in the DFT code, with a search for lower electronic states, 2 runs (174 to 186 atoms): 3,970 to 4,819 s each on 16 vCPUs (Intel Xeon).", "ωB97M-V single points on 7 structures in the DFT code, with a search for lower electronic states, 2 runs (174 to 186 atoms): 4,839 to 6,744 s each on 16 vCPUs (AMD EPYC).", "r²SCAN+rVV10 force constants by finite differences in the DFT code, 5 runs (37 to 186 atoms): 561 to 2,240 s each on 16 vCPUs (AMD EPYC, Intel Xeon).", "HSE06-D3(BJ) single point, with a search for lower electronic states (137 atoms): 19 s on one H100.", "ωB97M-V single point, with a search for lower electronic states (137 atoms): 30 s on one H100."]}